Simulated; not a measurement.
{"formula": "AgCrF5", "space_group": "C2/m", "property": "electronic permittivity and Born charges", "method": {"name": "HSE06 perturbation theory, with the ions held, on the structure from r²SCAN+U (U = 1 eV on Cr), in its magnetic order", "program": "dft", "known_error": "In our tests of HSE06 on 15 magnetic insulators, beside four in which it gave no value or didn't finish, the electronic permittivity was typically 6% from the measured one, and no crystal's mean error was much over 10%, except in two compounds of Eu, whose values were 20 and 51% too high, but no tested crystal had a moment on a 4d or 5d metal."}, "notes": ["The indices and the reflectance, at normal incidence, hold well below the gap and above the vibrations, and the polarisability is by Clausius and Mossotti's relation. A single permittivity is a mean over directions, and the single index and the reflectance follow from the mean electronic permittivity. The principal indices are listed lowest first, and the birefringence is their spread.", "Tensors have x along a and y in the plane of a and b, and a Born tensor is that of the atom at its site's listed position, with a row for each direction of the field. An element's sites are numbered in the structure's order.", "The remaining notes are on the crystal's structure and ground state.", "r²SCAN+U can choose the wrong magnetic order, or give one to a crystal that really has none."], "caution": "Some of these results are doubtful; see the notes after them.", "structure": {"cell": {"a": 7.259, "b": 7.937, "c": 3.828, "beta": 116.25}, "sites": [["Ag", "2a", 0, 0, 0], ["Cr", "2b", 0, 0.5, 0], ["F", "2d", 0, 0.5, 0.5], ["F", "4g", 0, 0.2621, 0], ["F", "4i", 0.2088, 0, 0.7475]], "relaxed_in": "r²SCAN+U (U = 1 eV on Cr)", "starting_structure": "a calculated one from the Alexandria database"}, "values": {"electronic_permittivity": 2.82, "refractive_index": 1.68, "principal_refractive_indices": [1.513, 1.7, 1.81], "birefringence": 0.297, "reflectance_below_the_gap": 0.064, "electronic_polarisability_Å3_per_formula_unit": 8.91, "electronic_permittivity_tensor": [[3.24, 0, -0.18], [0, 2.89, 0], [-0.18, 0, 2.32]], "born_charges_e": [{"site": "Ag", "mean": 2.45, "tensor": [[2.65, 0, -0.54], [0, 2.86, 0], [-0.32, 0, 1.85]]}, {"site": "Cr", "mean": 3.65, "tensor": [[3.48, 0, 0.42], [0, 4.16, 0], [-0.24, 0, 3.31]]}, {"site": "F1", "mean": -1.23, "tensor": [[-0.99, 0, 0.68], [0, -0.54, 0], [0.75, 0, -2.16]]}, {"site": "F2", "mean": -1.26, "tensor": [[-0.53, 0, 0], [0, -2.73, 0], [0.01, 0, -0.52]]}, {"site": "F3", "mean": -1.18, "tensor": [[-2.04, 0, -0.28], [0, -0.51, 0], [-0.11, 0, -0.98]]}]}, "ground_state": {"method": "r²SCAN+U", "program": "dft", "energy_above_hull_meV_per_atom": 33, "magnetic_order": "antiferromagnetic"}, "notes_on_the_results": {"notes": ["Where the gap without exact exchange is narrow or closed, as it is here, HSE06's electronic permittivity can be far off.", "The structure's stability wasn't tested in HSE06. In r²SCAN+U a vibration at Γ is imaginary, at 56i cm⁻¹.", "The remaining notes are on the crystal's structure and ground state.", "The crystal's relaxation began in space group Immm with 7 atoms in the primitive cell, and didn't keep that symmetry.", "The crystal has moments on Ag, which has no U, and in our tests on such compounds the gap in r²SCAN+U was typically a third of HSE06's."]}, "run_times": {"this_property": ["HSE06 single point (14 atoms, 45 k-points, spin-polarised): 2.9 min on 16 vCPUs (AMD EPYC).", "HSE06 DFPT permittivity and Born charges with their ground state (14 atoms, 45 k-points, further k-points of its own for the field's response, spin-polarised): 5.5 min on 32 vCPUs (AMD EPYC).", "Together these used 3.7 vCPU-hours."]}}